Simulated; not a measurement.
{"formula": "AgSn2SbSe4", "space_group": "P2/m", "property": "optical response and colour of a metal", "method": {"name": "r²SCAN+rVV10", "program": "dft", "known_error": "In our tests on 21 metals, its reflectance near 633 nm missed the measured one by 4 percentage points in the median, but by 19 to 28 in copper, TiN and AuAl₂, and in an earlier test by 38 in VN."}, "notes": ["The spectrum is that of independent particles, without local fields or spin–orbit coupling. The free electrons' damping isn't calculated, but taken as 0.1 eV. The transitions between bands are smeared by 0.1 eV, and their lifetimes, which would smooth peaks and dips, are left out.", "A reflectance is a flat surface's at normal incidence, and the colour is that of its mirror reflection in daylight. They and ε are means over polarisations. The film is free-standing and has that mean ε, and the sunlight is AM1.5G. The sphere is far smaller than the wavelength, and a value for a range is a mean over photon energy. The dip is the lowest clear local minimum from 390 to 750 nm, and its place is only rough.", "The lowest plasmon is taken as the first energy at which ε₁ rises through zero with an ε₂ under 2, or under 5 if that zero is sharp. The strongest peak of energy loss can lie far higher. Over 8 eV ε₁ often grazes zero, so the plasmon can be many eV wide, and another zero could have counted. Its energy hasn't been tested against measurement.", "The remaining notes are on the crystal's structure and ground state.", "r²SCAN+rVV10 puts Cu's and Ag's filled d levels too high, so such a compound's gap is typically 0.6 to 1.1 eV too narrow, and can close."], "structure": {"cell": {"a": 7.079, "b": 4.188, "c": 7.126, "beta": 109.4}, "sites": [["Ag", "1a", 0, 0, 0], ["Sn", "1e", 0.5, 0.5, 0], ["Sn", "1g", 0.5, 0, 0.5], ["Sb", "1f", 0, 0.5, 0.5], ["Se", "2m", 0.2392, 0, 0.7535], ["Se", "2n", 0.2393, 0.5, 0.2441]], "relaxed_in": "r²SCAN+rVV10", "starting_structure": "a calculated one from the Alexandria database"}, "values": {"unscreened_plasma_energy_of_free_electrons_eV": 1.93, "least_unscreened_plasma_energy_over_polarisations_eV": 1.47, "polarisation_of_plasmon_and_onset": "in the direction in which the crystal conducts best", "lowest_plasmon_eV": 15.85, "interband_onset_eV": null, "reflectance_percent": {"450 nm": 54, "550 nm": 58, "633 nm": 61, "650 nm": 61}, "permittivity_at_633_nm": {"ε1": -4.1, "ε2": 27}, "dip_in_reflectance": {"wavelength_nm": 430, "reflectance_percent": 54}, "interband_ε2": {"0.5 eV": 25, "0.75 eV": 37, "1 eV": 43, "1.25 eV": 43, "1.5 eV": 43, "2 eV": 26, "3 eV": 17, "5 eV": 4.9}, "plasmonic_quality_−ε1/ε2_at_633_nm": 0.15, "colour_CIELAB": {"L*": 81, "a*": 1, "b*": 3, "C*": 4}, "sunlight_absorbed_by_an_opaque_piece_percent": 40, "daylight_through_a_10_nm_film_percent": 19, "width_of_hyperbolic_range_eV": 0.0, "absorption_of_a_small_sphere_in_water_um2_per_um3": {"400 to 700 nm": 13, "700 to 1350 nm": 3.1}, "mean_interband_ε2_from_800_to_2500_nm": 40}, "ground_state": {"method": "r²SCAN+rVV10", "program": "dft", "energy_above_hull_meV_per_atom": 51, "magnetic_order": "none"}, "notes_on_the_results": {"notes": ["The free electrons' plasma energy is 1.93 eV (2.4 along b, 1.8 at 52° from c and 1.5 at 33° from a). The plasmon is given for light polarised in the direction in which the crystal conducts best. That polarisation's ε₁ first rises through zero at 0.29 eV, but with an ε₂ of 41 that is too damped to count as a plasmon. The lowest zero that is sharp, or has little loss, is the plasmon at 15.85 eV.", "Up to 8 eV, the mean ε₂ of the transitions between bands has a local peak of 43 at 1.3 eV. For light polarised in the direction in which the crystal conducts best, the ε₂ of the transitions between bands is already over 1 at 0.3 eV, the lowest energy that is looked at, so no onset is given. A clear window, in which it stays under 1 just above the plasmon, is looked for only where the plasmon lies under 5 eV.", "At 633 nm, by axis, ε is −8.7 + 33i at 31° from a, −4.5 + 26i along b and 0.95 + 23i at 51° from c. Depending on the polarisation, the reflectance runs from 55 to 66%, a contrast of 11 points.", "The absorption of a small sphere of it in water has no strong, clear peak between 0.5 and 5 eV, but rises to 107 μm² per μm³ by 5 eV. The sphere's plasmon needs ε₁ near −3.5 and a small ε₂.", "From 1.55 eV to 2.34 eV, ε₁ is negative for one polarisation and positive for another, and that is the widest of several such stretches. But to count as hyperbolic it has to be larger in size than ε₂ in both, and no such range is 0.05 eV wide. Within that stretch it comes nearest at 2.12 eV, where ε is −8.9 + 26i at 34° from c and 3.0 + 23i at 53° from a."]}, "run_times": {"this_property": ["r²SCAN+rVV10 single point with independent-particle optics (8 atoms, 288 k-points, 72-point k-mesh for the optics, 120 bands, k·p interpolation between the k-points): 36 s on 16 vCPUs (AMD EPYC)."]}}